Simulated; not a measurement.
{"formula": "BaSrCd2O2S2", "space_group": "P3m1", "property": "effective masses", "method": {"name": "r²SCAN without spin–orbit coupling or phonons, as the bare bands' conductivity masses, averaged over each edge's carriers at 300 K", "program": "The DFT code and BoltzTraP2 26.3.1", "known_error": "In our tests against HSE06 with spin–orbit coupling, r²SCAN's mean masses were 8% off for the electrons of 12 semiconductors and 13% off for the holes of nine, which were mostly too light."}, "notes": ["A carrier's mass is the harmonic mean over directions.", "The distance to the next band is the least at one k-point, among the states within 0.1 eV of the edge.", "The remaining notes are on the crystal's structure and ground state.", "The gap of an oxide of Zn, Cd, In or tetravalent Sn in r²SCAN is often half the real one."], "values": {"electron_mass_mₑ": 0.28, "electron_masses_by_direction_mₑ": {"in the ab plane": 0.24, "along c": 0.4}, "electron_density_of_states_mass_mₑ": 0.28, "effective_density_of_conduction_states_at_300_K_per_cm3": 3.7e+18, "conduction_bottom_at": "Γ", "distance_to_the_next_conduction_band_eV": 0.64, "hole_mass_mₑ": 1.8, "hole_masses_by_direction_mₑ": {"in the ab plane": 1.7, "along c": 2.2}, "hole_density_of_states_mass_mₑ": 2.7, "effective_density_of_valence_states_at_300_K_per_cm3": 1.1e+20, "valence_top_at": "Γ", "distance_to_the_next_valence_band_eV": 0.0}, "structure": {"cell": {"a": 4.124, "c": 12.358}, "sites": [["Ba", "1a", 0, 0, 0], ["Sr", "1b", "1/3", "2/3", 0.5002], ["Cd", "1c", "2/3", "1/3", 0.2751], ["Cd", "1c", "2/3", "1/3", 0.7587], ["O", "1c", "2/3", "1/3", 0.4468], ["O", "1c", "2/3", "1/3", 0.9306], ["S", "1a", 0, 0, 0.6787], ["S", "1b", "1/3", "2/3", 0.1953]], "relaxed_in": "r²SCAN", "starting_structure": "a calculated one from the Open Quantum Materials Database"}, "ground_state": {"method": "r²SCAN", "program": "dft", "energy_above_hull_meV_per_atom": 7, "magnetic_order": "none"}, "notes_on_the_results": {"notes": ["Two bands meet at the valence top, to within 5 meV."]}, "run_times": {"this_property": ["r²SCAN single point with band energies, 3 runs (8 atoms, 72 k-points): from 22 s (bands at 50 k-points) to 24 s (bands at 59 k-points) on 4 vCPUs (Intel Xeon), summing to 69 s.", "r²SCAN single point with band energies, 2 runs (8 atoms, 72 k-points, bands at 320 k-points): 11 to 14 s each on 16 vCPUs (Intel Xeon).", "BoltzTraP2, band interpolation and Boltzmann transport (8 atoms, 6 bands, 151 irreducible k-points): 6 s on 4 vCPUs (AMD EPYC).", "Together these used 12 vCPU-minutes."]}}